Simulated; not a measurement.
{"formula": "RuS2", "space_group": "Pa-3", "property": "the band gap in LAK, TASK, mTASK or HLE17, semilocal stand-ins for a hybrid", "method": {"name": "a meta-GGA made for gaps, starting from the crystal as relaxed in r²SCAN", "program": "VASP 6.6.1", "settings": {"functional": "mTASK"}, "run_in": "mTASK", "in_general": "Each meta-GGA is self-consistent on the ground state's structure and magnetic order, without spin–orbit coupling. In our tests against measured gaps, mean errors for s–p semiconductors and wide-gap insulators were: TASK +0.1 and −0.5 eV, mTASK +0.4 and +0.5, LAK −0.2 and −2.4, HLE17 −0.3 and −1.7, and r²SCAN −0.6 and −2.5. All were low for oxides with empty d shells, and TASK averaged −0.7 in oxides and fluorides. VASP gives the levels, and our own scripts find the band edges. Any check in GPAW calls Libxc through a wrapper of our own for LAK and HLE17, and makes some of its PAW files afresh."}, "values": {"band_gap_in_mTASK_in_eV": 1.13, "excess_of_the_least_direct_gap_over_the_band_gap_in_mTASK_in_eV": 0.31}, "structure": {"cell": {"a": 5.632}, "sites": [["Ru", "4a", 0, 0, 0], ["S", "8c", 0.3878, 0.3878, 0.3878]], "relaxed_in": "r²SCAN", "starting_structure": "a measured one from the Crystallography Open Database"}, "notes_on_the_results": {"notes": ["Band gap in mTASK, by VASP, on the structure that r²SCAN gave: 1.13 eV, indirect, from a point near k = (0.44, 0, 0) to Γ. The least direct gap is 1.44 eV, at Γ. Here k is in the reciprocal axes of the conventional cell.", "Band gap in r²SCAN itself, by our DFT code in the ground state: 0.87 eV, indirect, from a point near k = (0.45, 0, 0) to Γ."]}, "run_times": {"this_calculation": ["VASP, mTASK ground state and band-edge search (12 atoms, 5×5×5 k-mesh): 2.8 min on 16 vCPUs (AMD EPYC)."]}}